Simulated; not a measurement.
{"fragment": "Si", "formula": "Si", "covered_by": "Si*, 6 in the cell, or 5.4 a nm²", "face": "Mo(321)", "about": "Part of a network of reactions for the thermal atomic layer deposition of Mo on itself. The slab was cut from the crystal at rev-vdW-DF2's lattice (a = 3.149 Å), and is 8.2 Å thick, with its lowest 45% of atoms held. It has narrow (110) terraces, between close-packed steps. In rev-vdW-DF2's tests of this slab with Cl, CO and an adatom, a finer k-mesh than the energies' moved an energy of adsorption by up to 0.02 eV (0.9%), a wider cell (where the site was the same) by 0.010 eV (0.5%), and more held layers by 0.007 eV (0.4%), where the percentages are of those energies' mean size.", "method": "Plane-wave PAW DFT in our DFT code. rev-vdW-DF2 made the structures and vibrations, from starts that learned potentials proposed, and r²SCAN+rVV10, optB88-vdW and RPBE are single points on those structures. optB88-vdW is close kin to rev-vdW-DF2, so their agreement shows little. RPBE has no dispersion, so it binds large fragments too weakly, to the slab and to each other. A star marks what is adsorbed. Energies are electronic, with no zero-point energy unless they say so. PET-MAD ran with D3 dispersion. The slab is Mo66, with its lowest 30 atoms held, in a cell of 1.11 nm² by 22.5 Å, with a dipole correction. Its k-mesh is 2×2 shifted for structures and 3×3 for energies, which are extrapolated from a Gaussian smearing of 0.2 eV. Each energy had a search for lower electronic states. rev-vdW-DF2's also tested for a magnet, and the other methods have spin only where it found one. In a bond or a structure the slab's atoms are marked (s) and the layer's (l), and z is from the slab's highest atom under the layer alone. Atoms count as bonded within 1.22 times the sum of their covalent radii plus 0.1 Å, and hollows of different stacking aren't told apart. Wavenumbers are with the slab held still, so by the reduced mass the stretch of a bond to one of its atoms is too low, by up to about half where that atom is much the lighter. The layer is held still too, so the stretch of a heavy atom's bond to one of its light atoms can be several times too low. The layer serves as the surface. Its atoms stay near their places in the lowest arrangement found in which all touch the slab, and none of the slab's moves by over about 1.8 Å. Each energy is taken against that layer alone. Whatever the equation names is added to the whole layer. Whether such a layer would form, or last at a process's temperature, isn't tested here.", "the_layer_alone_in_rev-vdW-DF2": {"copies_by_their_bonds": {"Si to 6 Mo": 6}, "contacts_of_bonding_length_between_copies": {"Si–Si": 6}}, "known_errors": ["Against 9 binding energies of H, O and small molecules on Ru, Rh and Ir, derived from measurements, the mean absolute error was 0.33 eV (29% of the mean size) in rev-vdW-DF2, 0.49 (43%) in r²SCAN+rVV10, 0.33 (29%) in optB88-vdW and 0.29 (25%) in RPBE. In rev-vdW-DF2, all of them were too strong. RPBE's error is mostly that of NH₃ and two alkanes, which it binds too weakly or not at all. In rev-vdW-DF2, 7 differences between them of over 0.2 eV (0.61 on average) were 25% off, and 100% had the right sign. So rev-vdW-DF2 missed our pass mark (0.2 eV and 25%, with differences under 50% off and 85% right in sign). Trends between faces are barely tested. No measured case had a halogen, a precursor or a large ligand, or was on Mo or a compound.", "No measured case had B, Si, P, a bare cluster or a C–C scission, and the error in an energy of formation grows with each atom.", "That check is of clean faces. Among spectators only two values were checked, water's binding among O on Ru and CO's barrier to burning among O on Rh (with 0.44 of a layer, against the measured 0.5), and the mean absolute error was 0.18 eV (20% of the mean size) in rev-vdW-DF2, 0.33 (37%) in r²SCAN+rVV10, 0.18 (21%) in optB88-vdW and 0.27 (30%) in RPBE. These are too few for a pass.", "A lower arrangement may exist. A fragment that is no step's reactant has seldom had such a start.", "Of 161 random states and tops on covered faces, a search twice as long from another seed found one lower by over 0.1 eV for 29 (18%), by 1.12 eV at most, and only a higher one for 25. It found one for 1 of the 2 that had none.", "In 14 random cases with no spin in the narrower cells, VASP's r²SCAN+rVV10 gave the saddles' heights over their two ends within 0.008 eV of this program's on average (1.0% of their mean size), and 0.04 eV at worst."], "search": "The learned potential PET-MAD relaxed 32 starts. Another learned potential relaxed the lowest again, with more starts. DFT relaxed 3 of the proposed structures.", "reaction": "SiH4(g) → Si* + 2 H2(g)", "its_energy_eV": {"covered": {"rev-vdW-DF2": -0.74, "r²SCAN+rVV10": -0.71, "optB88-vdW": -0.59, "RPBE": -0.45, "range": "0.29 eV, 47% of their mean size (0.15 eV without RPBE)", "signs": "agree"}, "clean": {"rev-vdW-DF2": -1.8, "r²SCAN+rVV10": -1.89, "optB88-vdW": -1.64, "RPBE": -1.51}}, "rise_from_the_clean_face_eV": {"rev-vdW-DF2": 1.06, "r²SCAN+rVV10": 1.18, "optB88-vdW": 1.05, "RPBE": 1.06, "range": "0.13 eV, 12% of their mean size (0.13 eV without RPBE)", "signs": "agree"}, "in_rev-vdW-DF2": {"bonded": "Si to 4 Mo and 1 Si", "bonded_on_the_clean_face": "Si to 6 Mo", "bonds_to_the_slab_Å": {"Si1–Mo(s)": [2.49, 2.57, 2.74, 3.12], "Si1–Si(l)": [2.56]}, "bader_charge_e": -0.23, "work_function_eV": {"the_layer_alone": 4.76, "with_it": 4.84}, "wavenumbers_cm-1": "132 232 268", "structure_Å": "Si1 0.00 0.00 1.46; Mo(s) -1.29 0.43 -0.72; Mo(s) 0.80 -1.48 -0.70; Mo(s) -0.18 2.79 0.07; Mo(s) 1.83 0.95 0.06; Si(l) -1.33 -2.08 0.79"}, "run_times": ["a search for a fragment's layers with the learned potential PET-MAD (92 atoms): 1,812 s on 16 vCPUs (AMD EPYC).", "anneals by molecular dynamics, and relaxations with a learned potential, and not DFT (72 atoms): 118 s on one shared H100.", "relaxations with a learned potential, and not DFT, 2 runs (72 to 73 atoms): 1 to 2 s each on one shared H100.", "rev-vdW-DF2 relaxation of a slab in our DFT code, 5 runs (72 to 73 atoms): 49 to 299 s each on 16 vCPUs (AMD EPYC, Intel Xeon).", "rev-vdW-DF2 single point on a slab in our DFT code, with a search for lower electronic states, 4 runs (72 to 73 atoms): 27 to 486 s each on 16 vCPUs (AMD EPYC, Intel Xeon).", "a search for a fragment's poses with the learned potential PET-MAD (73 atoms): 57 s on 16 vCPUs (Intel Xeon).", "r²SCAN+rVV10 single point on a slab in our DFT code, with a search for lower electronic states, 2 runs (72 to 73 atoms): 171 to 194 s each on 16 vCPUs (AMD EPYC, Intel Xeon).", "optB88-vdW single point on a slab in our DFT code, with a search for lower electronic states, 2 runs (72 to 73 atoms): 47 to 94 s each on 16 vCPUs (AMD EPYC, Intel Xeon).", "RPBE single point on a slab in our DFT code, with a search for lower electronic states, 2 runs (72 to 73 atoms): 32 to 60 s each on 16 vCPUs (AMD EPYC).", "rev-vdW-DF2 force constants of an adsorbate by finite differences in our DFT code (73 atoms): 115 s on 16 vCPUs (Intel Xeon)."]}